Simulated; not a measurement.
{"formula": "Ba2Sr5Bi3O2", "space_group": "I4/mmm", "property": "a calculation that gave no result", "of": {"calculation": "magnetocrystalline anisotropy", "settings": {"functional": "r2SCAN", "self-consistent": false}}, "method": {"name": "magnetocrystalline anisotropy, for the crystal as relaxed in r²SCAN+rVV10", "program": "dft"}, "caution": "The crystal's structure or ground state is in some doubt; see the notes after the results.", "structure": {"cell": {"a": 5.07, "c": 29.124}, "sites": [["Ba", "4e", 0, 0, 0.2035], ["Sr", "2a", 0, 0, 0], ["Sr", "8g", 0, 0.5, 0.0933], ["Bi", "2b", 0, 0, 0.5], ["Bi", "4e", 0, 0, 0.3273], ["O", "4e", 0, 0, 0.0846]], "relaxed_in": "r²SCAN+rVV10", "starting_structure": "a calculated one from the Alexandria database"}, "ground_state": {"method": "r²SCAN+rVV10", "program": "dft", "energy_above_hull_meV_per_atom": 32, "magnetic_order": "ferromagnetic", "kind_of_order_is_decided_in_this_method": false}, "notes_on_the_results": {"notes": ["The anisotropy is not settled, since the spins' response to spin–orbit coupling could not be solved.", "The remaining notes are on the crystal's structure and ground state.", "The magnetic order is undecided, since no order with opposed spins was tried. DFT often gives a metal weak moments that the real one lacks, so this one's may not be real."]}, "run_times": {"this_calculation": ["r²SCAN single point with force-theorem magnetic anisotropy, stopped by an error (12 atoms, 144 k-points, spin-polarised): 59 s on 16 vCPUs (AMD EPYC)."]}}